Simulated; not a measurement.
{"formula": "WMo3", "space_group": "Cmmm", "property": "optical response and colour of a metal", "method": {"name": "r²SCAN", "program": "dft", "known_error": "In our tests on 21 metals, its reflectance near 633 nm missed the measured one by 4 percentage points in the median, but by 19 to 28 in copper, TiN and AuAl₂, and in an earlier test by 38 in VN."}, "notes": ["The spectrum is that of independent particles, without local fields or spin–orbit coupling. The free electrons' damping isn't calculated, but taken as 0.1 eV. The transitions between bands are smeared by 0.1 eV, and their lifetimes, which would smooth peaks and dips, are left out.", "A reflectance is a flat surface's at normal incidence, and the colour is that of its mirror reflection in daylight. They and ε are means over polarisations. The film is free-standing and has that mean ε, and the sunlight is AM1.5G. The sphere is far smaller than the wavelength, and a value for a range is a mean over photon energy.", "The lowest plasmon is taken as the first energy at which ε₁ rises through zero with an ε₂ under 2, or under 5 if that zero is sharp. The strongest peak of energy loss can lie far higher. Over 8 eV ε₁ often grazes zero, so the plasmon can be many eV wide, and another zero could have counted. Its energy hasn't been tested against measurement."], "values": {"unscreened_plasma_energy_of_free_electrons_eV": 8.15, "least_unscreened_plasma_energy_over_polarisations_eV": 8.05, "polarisation_of_plasmon_and_onset": "none, as they are those of the mean ε", "lowest_plasmon_eV": 11.03, "interband_onset_eV": null, "reflectance_percent": {"450 nm": 60, "550 nm": 58, "633 nm": 59, "650 nm": 59}, "permittivity_at_633_nm": {"ε1": 4.0, "ε2": 31}, "interband_ε2": {"0.5 eV": 15, "0.75 eV": 21, "1 eV": 21, "1.25 eV": 18, "1.5 eV": 20, "2 eV": 30, "3 eV": 24, "5 eV": 25}, "colour_CIELAB": {"L*": 81, "a*": 1, "b*": -1, "C*": 1}, "sunlight_absorbed_by_an_opaque_piece_percent": 35, "daylight_through_a_10_nm_film_percent": 14, "width_of_hyperbolic_range_eV": 0.0, "absorption_of_a_small_sphere_in_water_um2_per_um3": {"400 to 700 nm": 9.0, "700 to 1350 nm": 4.8}, "mean_interband_ε2_from_800_to_2500_nm": 19}, "structure": {"cell": {"a": 3.155, "b": 4.465, "c": 8.925}, "sites": [["W", "2a", 0, 0, 0], ["Mo", "2d", 0, 0, 0.5], ["Mo", "4l", 0, 0.5, 0.2504]], "relaxed_in": "r²SCAN", "starting_structure": "a calculated one from the Alexandria database"}, "ground_state": {"method": "r²SCAN", "program": "dft", "energy_above_hull_meV_per_atom": 6, "magnetic_order": "none"}, "notes_on_the_results": {"notes": ["The free electrons' plasma energy is 8.15 eV (8.2 along a, 8.2 along b and 8.0 along c). The mean ε₁ first rises through zero at 1.50 eV, but with an ε₂ of 22 that is too damped to count as a plasmon. The lowest zero that is sharp, or has little loss, is the plasmon at 11.03 eV.", "Up to 8 eV, the mean ε₂ of the transitions between bands has local peaks of 30 at 2.0 eV and 27 at 4.6 eV. It is already over 1 at 0.3 eV, the lowest energy that is looked at, so no onset is given. A clear window, in which it stays under 1 just above the plasmon, is looked for only where the plasmon lies under 5 eV.", "Between 0.5 and 5 eV, a small sphere of it in water absorbs with its most prominent peak at 1.44 eV, where its cross-section for each volume is 7.1 μm² per μm³ and ε is −2.5 + 21i for the polarisation that absorbs most. By 5 eV that cross-section has risen further, to 20. The sphere's plasmon needs ε₁ near −3.5 and a small ε₂.", "From 3.32 eV to 3.50 eV, ε₁ is negative for one polarisation and positive for another, and that is the widest of several such stretches. But to count as hyperbolic it has to be larger in size than ε₂ in both, and no such range is 0.05 eV wide. Within that stretch it comes nearest at 3.39 eV, where ε is −0.53 + 21i along a, −0.42 + 21i along b and 0.51 + 21i along c."]}, "run_times": {"this_property": ["r²SCAN single point with independent-particle optics (4 atoms, 1,024 k-points, 40 empty bands): 6.0 min on 4 vCPUs (AMD EPYC)."]}}